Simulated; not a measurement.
{"formula": "AgCuMgF6", "space_group": "P-31c", "property": "infrared spectrum", "method": {"name": "r²SCAN, from the harmonic vibrations at Γ and the Born charges, with those charges from Berry phases, and with the electronic permittivity in HSE06", "program": "dft", "known_error": "In our tests of r²SCAN on 200 measured infrared and Raman lines of 41 crystals, half of the frequencies were within 1.6% and nine in ten within 7%, soft ones worst, but no intensity was compared with a measurement; none of those tests was on a magnet."}, "notes": ["In our tests HSE06's electronic permittivity was 5% below the measured one in MnO, and 7 to 25% below PBEsol+U's in four oxides.", "By symmetry, the optical modes are 3A1g + 8Eg, seen in Raman spectra alone; 5A2u + 9Eu, seen in infrared spectra alone; and 4A1u + 5A2g, seen in neither.", "Only a few kinds of bond are examined in naming a mode's motion, so it may also stretch others.", "The lines are at their harmonic, transverse frequencies. Stability away from Γ wasn't calculated. Intensities are areas, averaged over directions and for a mole of the formula as it's written. A relative one has the largest as 100, and is null where symmetry forbids the line. Brackets give the direction of the field that is absorbed. Only the main shares of the kinetic energy are given.", "The remaining notes are on the crystal's structure and ground state.", "r²SCAN can choose the wrong magnetic order, or give one to a crystal that really has none."], "caution": "The crystal's structure or ground state is in some doubt; see the notes after the results.", "structure": {"cell": {"a": 5.161, "c": 9.899}, "sites": [["Ag", "2b", 0, 0, 0], ["Cu", "2c", "1/3", "2/3", 0.25], ["Mg", "2d", "2/3", "1/3", 0.25], ["F", "12i", 0.0098, 0.3678, 0.1436]], "relaxed_in": "r²SCAN", "starting_structure": "a calculated one from the Alexandria database"}, "values": {"infrared_active_lines": 14, "strongest_line_cm-1": 419, "its_intensity_km_per_mol": 1649, "total_intensity_km_per_mol": 2537, "highest_polar_longitudinal_frequency_cm-1": 500, "lines": [{"frequency_cm-1": 52, "symmetry": "Eg", "relative_intensity": null, "raman_active": true, "kinetic_energy": "F 59%, Cu 30%"}, {"frequency_cm-1": 89, "symmetry": "A2g", "relative_intensity": null, "raman_active": false, "kinetic_energy": "F 63%, Cu 31%"}, {"frequency_cm-1": 92, "symmetry": "Eu (⊥ c)", "relative_intensity": 1, "raman_active": false, "kinetic_energy": "Ag 95%"}, {"frequency_cm-1": 105, "symmetry": "A2u (∥ c)", "relative_intensity": 4, "raman_active": false, "kinetic_energy": "F 49%, Ag 43%"}, {"frequency_cm-1": 120, "symmetry": "Eu (⊥ c)", "relative_intensity": 7, "raman_active": false, "kinetic_energy": "Ag 59%, F 29%"}, {"frequency_cm-1": 124, "symmetry": "A1u", "relative_intensity": null, "raman_active": false, "kinetic_energy": "Ag 98%"}, {"frequency_cm-1": 147, "symmetry": "Eu (⊥ c)", "relative_intensity": 0, "raman_active": false, "kinetic_energy": "F 88%"}, {"frequency_cm-1": 151, "symmetry": "Eg", "relative_intensity": null, "raman_active": true, "kinetic_energy": "F 99%"}, {"frequency_cm-1": 180, "symmetry": "A2g", "relative_intensity": null, "raman_active": false, "kinetic_energy": "Mg 41%, F 39%, Cu 20%"}, {"frequency_cm-1": 191, "symmetry": "A2u (∥ c)", "relative_intensity": 3, "raman_active": false, "kinetic_energy": "Mg 40%, F 34%, Cu 22%"}, {"frequency_cm-1": 213, "symmetry": "A2g", "relative_intensity": null, "raman_active": false, "kinetic_energy": "F 82%, Cu 18%"}, {"frequency_cm-1": 220, "symmetry": "A1u", "relative_intensity": null, "raman_active": false, "kinetic_energy": "F 99%"}, {"frequency_cm-1": 224, "symmetry": "A1g", "relative_intensity": null, "raman_active": true, "kinetic_energy": "F 100%"}, {"frequency_cm-1": 225, "symmetry": "A2u (∥ c)", "relative_intensity": 1, "raman_active": false, "kinetic_energy": "F 61%, Cu 19%, Ag 18%"}, {"frequency_cm-1": 226, "symmetry": "Eu (⊥ c)", "relative_intensity": 2, "raman_active": false, "kinetic_energy": "F 88%"}, {"frequency_cm-1": 232, "symmetry": "Eg", "relative_intensity": null, "raman_active": true, "kinetic_energy": "F 92%"}, {"frequency_cm-1": 269, "symmetry": "Eg", "relative_intensity": null, "raman_active": true, "kinetic_energy": "F 88%"}, {"frequency_cm-1": 292, "symmetry": "Eu (⊥ c)", "relative_intensity": 7, "raman_active": false, "kinetic_energy": "F 87%"}, {"frequency_cm-1": 302, "symmetry": "Eg", "relative_intensity": null, "raman_active": true, "kinetic_energy": "F 99%", "motion": "stretches Cu–F"}, {"frequency_cm-1": 310, "symmetry": "Eg", "relative_intensity": null, "raman_active": true, "kinetic_energy": "F 51%, Mg 26%, Cu 22%"}, {"frequency_cm-1": 318, "symmetry": "Eu (⊥ c)", "relative_intensity": 2, "raman_active": false, "kinetic_energy": "F 55%, Cu 26%, Mg 18%"}, {"frequency_cm-1": 324, "symmetry": "Eu (⊥ c)", "relative_intensity": 2, "raman_active": false, "kinetic_energy": "F 93%", "motion": "stretches Cu–F"}, {"frequency_cm-1": 389, "symmetry": "A2u (∥ c)", "relative_intensity": 5, "raman_active": false, "kinetic_energy": "F 58%, Mg 42%", "motion": "stretches Mg–F"}, {"frequency_cm-1": 395, "symmetry": "A2g", "relative_intensity": null, "raman_active": false, "kinetic_energy": "F 59%, Mg 41%", "motion": "stretches Mg–F"}, {"frequency_cm-1": 403, "symmetry": "A1g", "relative_intensity": null, "raman_active": true, "kinetic_energy": "F 100%", "motion": "stretches Mg–F"}, {"frequency_cm-1": 407, "symmetry": "A1u", "relative_intensity": null, "raman_active": false, "kinetic_energy": "F 99%", "motion": "stretches Mg–F"}, {"frequency_cm-1": 413, "symmetry": "A1u", "relative_intensity": null, "raman_active": false, "kinetic_energy": "F 100%", "motion": "stretches Cu–F"}, {"frequency_cm-1": 416, "symmetry": "A1g", "relative_intensity": null, "raman_active": true, "kinetic_energy": "F 100%", "motion": "stretches Cu–F"}, {"frequency_cm-1": 419, "symmetry": "Eu (⊥ c)", "relative_intensity": 100, "raman_active": false, "kinetic_energy": "F 48%, Mg 40%", "motion": "stretches Mg–F"}, {"frequency_cm-1": 419, "symmetry": "Eg", "relative_intensity": null, "raman_active": true, "kinetic_energy": "F 51%, Mg 35%", "motion": "stretches Mg–F and Cu–F"}, {"frequency_cm-1": 455, "symmetry": "A2u (∥ c)", "relative_intensity": 18, "raman_active": false, "kinetic_energy": "F 61%, Cu 30%", "motion": "stretches Cu–F"}, {"frequency_cm-1": 456, "symmetry": "Eg", "relative_intensity": null, "raman_active": true, "kinetic_energy": "F 60%, Mg 23%, Cu 17%", "motion": "stretches Cu–F and Mg–F"}, {"frequency_cm-1": 473, "symmetry": "A2g", "relative_intensity": null, "raman_active": false, "kinetic_energy": "F 58%, Cu 31%", "motion": "stretches Cu–F"}, {"frequency_cm-1": 473, "symmetry": "Eu (⊥ c)", "relative_intensity": 1, "raman_active": false, "kinetic_energy": "F 69%, Mg 16%", "motion": "stretches Cu–F and Mg–F"}]}, "ground_state": {"method": "r²SCAN", "program": "dft", "energy_above_hull_meV_per_atom": 26, "magnetic_order": "antiferromagnetic", "kind_of_order_is_decided_in_this_method": false}, "notes_on_the_results": {"notes": ["The Born charges, as means over directions and each element's atoms, are 1.18 for Ag, 2.23 for Cu, 2.00 for Mg and −0.90 for F. A line's dipole needn't follow from the mean Born charges, since their principal values run from 1.50 to 2.60 for Cu, from 0.79 to 2.61 for Mg and from −2.12 to −0.14 for F.", "The remaining notes are on the crystal's structure and ground state.", "The magnetic order is undecided, since the lowest states are too close to rank with confidence.", "The gap depends on the order: in r²SCAN and on the same k-points, another state, with a net moment of 2.0 μB per formula unit, has a gap that is 0.14 eV narrower.", "Without a U, the gap in r²SCAN of a compound with moments on an open d shell can be several times too narrow."]}, "run_times": {"this_property": ["r²SCAN finite-difference Γ-point phonons with their ground state (18 atoms, 196 k-points, spin-polarised): 13 min on 16 vCPUs (Intel Xeon).", "r²SCAN single point with Berry-phase polarisation, 10 runs (18 atoms, 196 k-points, spin-polarised): 10 s to 2.3 min each on 16 vCPUs, summing to 12 min.", "HSE06 single point (18 atoms, 48 k-points, spin-polarised): 39 s on 16 vCPUs (AMD EPYC).", "HSE06 DFPT permittivity and Born charges with their ground state (18 atoms, 48 k-points, further k-points of its own for the field's response, spin-polarised): 16 min on 32 vCPUs (Intel Xeon).", "Together these used 15 vCPU-hours."]}}